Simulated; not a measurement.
{"formula": "C13H19N5O3", "space_group": "P-1", "property": "effective masses", "method": {"name": "r²SCAN+rVV10 without spin–orbit coupling or phonons, as the bare bands' conductivity masses, averaged over each edge's carriers at 300 K", "program": "The DFT code and BoltzTraP2 26.3.1"}, "notes": ["A carrier's mass is the harmonic mean over directions.", "The distance to the next band is the least at one k-point, among the states within 0.1 eV of the edge.", "A density-of-states mass gives the effective density of states at 300 K, and can lie under the conductivity mass where a band isn't parabolic.", "Coordinates of k are in the reciprocal axes of the conventional cell.", "The remaining notes are on the crystal's structure and ground state.", "In a crystal of molecules, the gap in r²SCAN+rVV10 was typically 35 to 45% narrower than by G₀W₀ in our tests."], "caution": "Some of these results are doubtful; see the notes after them.", "values": {"electron_mass_mₑ": 9.4, "electron_masses_by_direction_mₑ": {"at 16° from the normal to the bc plane": 4.0, "at 21° from [11−1]": 20, "at 16° from c": 44}, "electron_density_of_states_mass_mₑ": 6.8, "effective_density_of_conduction_states_at_300_K_per_cm3": 4.4e+20, "conduction_bottom_at": "zone-boundary point k = (0, 0.5, 0.5)", "distance_to_the_next_conduction_band_eV": 0.01, "hole_mass_mₑ": 22, "hole_masses_by_direction_mₑ": {"at 26° from [10−1]": 13, "at 23° from [01−1]": 26, "at 12° from [111]": 44}, "hole_density_of_states_mass_mₑ": 12, "effective_density_of_valence_states_at_300_K_per_cm3": 1.1e+21, "valence_top_at": "zone-boundary point k = (0.5, 0.5, 0.5)", "distance_to_the_next_valence_band_eV": 0.0}, "structure": {"cell": {"a": 7.042, "b": 10.034, "c": 10.767, "alpha": 87.5, "beta": 86.06, "gamma": 67.37}, "sites": [["C", "2i", -0.0263, 0.0883, 0.1384], ["C", "2i", 0.1106, 0.4643, 0.6467], ["C", "2i", 0.0347, 0.8576, 0.1791], ["C", "2i", 0.2656, 0.5116, 0.5756], ["C", "2i", 0.086, 0.4189, 0.307], ["C", "2i", 0.1753, 1.0119, 0.1068], ["C", "2i", 0.2628, 0.9805, 0.5464], ["C", "2i", 0.3268, -0.0281, 0.7764], ["C", "2i", 0.2676, 0.3273, 0.9616], ["C", "2i", 0.3101, 0.8967, 0.4261], ["C", "2i", 0.3795, 0.8909, 0.6546], ["C", "2i", 0.4216, 0.4919, 0.872], ["C", "2i", 0.4025, 0.7489, 0.1139], ["H", "2i", 0.1216, 0.798, 0.8683], ["H", "2i", 0.015, 0.7594, 0.2091], ["H", "2i", 0.1942, 0.5853, 0.499], ["H", "2i", 0.0972, 1.0197, 0.5705], ["H", "2i", 0.1234, 0.5492, 0.9524], ["H", "2i", 0.3198, 0.5715, 0.6376], ["H", "2i", 0.1591, 0.3499, 0.3857], ["H", "2i", 0.0518, 0.3495, 0.2437], ["H", "2i", 0.2983, 0.0773, 0.5331], ["H", "2i", 0.1914, 0.4628, 0.2592], ["H", "2i", 0.3516, 0.0727, 0.7678], ["H", "2i", 0.3959, 0.4186, 0.5399], ["H", "2i", 0.2369, 0.9678, 0.3488], ["H", "2i", 0.2938, 0.0458, 0.0663], ["H", "2i", 0.2535, 0.8091, 0.4333], ["H", "2i", 0.4182, 0.9056, 0.8508], ["H", "2i", 0.3526, 0.7908, 0.6683], ["H", "2i", 0.4756, 0.8478, 0.4021], ["H", "2i", 0.5455, 0.8584, 0.6349], ["O", "2i", 0.1444, 0.3362, 0.6649], ["O", "2i", 0.113, 0.3097, 0.0089], ["O", "2i", 0.4003, 0.6174, 0.8446], ["N", "2i", 0.1098, 0.0101, 0.8175], ["N", "2i", 0.2588, 0.4633, 0.9291], ["N", "2i", 0.2105, 0.8684, 0.1331], ["N", "2i", 0.399, 0.6239, 0.1524], ["N", "2i", 0.4503, 0.2143, 0.9395]], "relaxed_in": "r²SCAN+rVV10", "starting_structure": "a measured one from the Crystallography Open Database"}, "ground_state": {"method": "r²SCAN+rVV10", "program": "dft", "energy_above_hull_meV_per_atom": 154, "magnetic_order": "none"}, "notes_on_the_results": {"notes": ["HSE06 puts the valence top at zone-boundary point k = (0, 0, 0.5), so the holes' masses may differ from these.", "The remaining notes are on the crystal's structure and ground state.", "The crystal's relaxation moved far from the starting structure.", "Its volume ends 9% smaller and its cell's a ends 12% shorter than in the measured structure from which it began. The calculation leaves out thermal and zero-point expansion."], "on_the_method": {"known_error": "We have no test on crystals of molecules or on bands as narrow as its electrons' and holes', whose masses depend strongly on the functional, and whose real carriers often hop as small polarons."}}, "run_times": {"this_property": ["r²SCAN+rVV10 single point with band energies, 5 runs (80 atoms, 18 k-points): from 32 s (bands at 53 k-points) to 2.6 min (bands at 320 k-points) on 16 vCPUs (Intel Xeon), summing to 7.7 min.", "BoltzTraP2, band interpolation and Boltzmann transport (80 atoms, 9 bands, 338 irreducible k-points): 4 s on 4 vCPUs (AMD EPYC).", "Together these used 2.1 vCPU-hours."]}}